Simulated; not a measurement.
{"formula": "LiTlSnS2", "space_group": "C2/m", "property": "Bader charges", "method": {"name": "r²SCAN+rVV10, with Bader's analysis of the density", "program": "our DFT code", "known_error": "In our tests on over 100 crystals, our DFT code's and VASP's mean charges of an element differed by 0.01 e in the median, and by about 0.3 e at most, in perchlorates, where our DFT code's match a calculation with all the electrons."}, "notes": ["Sites are numbered by element in the order of the structure's list, and are given only where an element's atoms differ by 0.05 e or more.", "A Bader charge is not an oxidation state: in a salt it's usually smaller, and in an alloy it also counts how the atoms share the space.", "Our own script averages the atoms' charges, and gives any maximum of the density on a bond between two like atoms of a non-metal or metalloid to those atoms.", "The values leave out spin–orbit coupling.", "The remaining notes are on the crystal's structure and ground state.", "Without spin–orbit coupling, a narrow gap in r²SCAN+rVV10 of a compound of Sb, Te, Hg or Tl can be too wide as well as too narrow.", "With spin–orbit coupling a gap in r²SCAN+rVV10 is usually too narrow, so it needn't be nearer the real one than the gap without."], "structure": {"cell": {"a": 14.47, "b": 3.909, "c": 8.91, "beta": 103.89}, "sites": [["Li", "4i", 0.2023, 0, 0.4094], ["Tl", "4i", 0.1375, 0, 0.7508], ["Sn", "4i", 0.4403, 0, 0.8145], ["S", "4i", 0.1649, 0, 0.1305], ["S", "4i", 0.3707, 0, 0.5232]], "relaxed_in": "r²SCAN+rVV10", "starting_structure": "a calculated one from the Alexandria database"}, "values": {"mean_charges_e": {"Li": 0.87, "Tl": 0.59, "Sn": 0.9, "S": -1.18}, "charges_of_unlike_sites_e": {"S1": -1.07, "S2": -1.29}, "mean_basin_volumes_Å3": {"Li": 3.2, "Tl": 30.9, "Sn": 25.5, "S": 31.3}}, "ground_state": {"method": "r²SCAN+rVV10", "program": "our DFT code", "energy_above_hull_meV_per_atom": 59, "magnetic_order": "none"}, "repeats": [{"of": "Bader's analysis", "report": ["The program critic2 divided VASP's r²SCAN+rVV10 density of our DFT code's structure among the atoms by Bader's method.", "Bader charges, in e, as each element's mean: Li +0.87, Tl +0.59, Sn +0.90 and S −1.18.", "Where an element's atoms differ, their charges by site are: S1 −1.07 and S2 −1.29."]}], "run_times": {"this_property": ["Our DFT code, r²SCAN+rVV10 single point with Bader charges (10 atoms, 200 k-points): 17 s on 16 vCPUs (Intel Xeon)."]}}